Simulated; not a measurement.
{"formula": "Ba4Pd2Cu", "space_group": "Cm", "property": "plasma frequency and Fermi velocity", "method": {"name": "r²SCAN", "program": "The DFT code and BoltzTraP2 26.3.1", "known_error": "In our tests on 28 metals, its plasma frequencies missed the measured ones by 13% in the median and were mostly too high, most of all in the magnets Fe and FeSn, at 1.7 and 2.6 times the measured."}, "notes": ["BoltzTraP2 interpolated the bands from 320 irreducible k-points. The sums over the Fermi surface are at 300 K, without spin–orbit coupling. The plasma frequency is Drude's, unscreened. All electrons are taken to have one mean free path λ, which isn't calculated. Correlations that make electrons heavier are left out."], "values": {"plasma_frequency_eV": 1.87, "rms_fermi_velocity_1e5_m_per_s": 3.07, "resistivity_times_mean_free_path_1e-16_ohm_m2": 46.6, "lowest_plasma_frequency_eV": 1.49, "highest_plasma_frequency_eV": 2.23, "resistivity_times_mean_free_path_along_best_axis_1e-16_ohm_m2": 34.6, "resistivity_times_mean_free_path_along_worst_axis_1e-16_ohm_m2": 61.4}, "structure": {"cell": {"a": 12.848, "b": 9.619, "c": 8.636, "beta": 108.48}, "sites": [["Ba", "2a", 0, 0, 0], ["Ba", "2a", 0.0105, 0, 0.5061], ["Ba", "2a", 0.4873, 0, 0.9892], ["Ba", "2a", 0.4997, 0, 0.5073], ["Ba", "4b", 0.2262, 0.2442, 0.8626], ["Ba", "4b", 0.247, 0.2462, 0.368], ["Pd", "2a", 0.2759, 0, 0.1366], ["Pd", "2a", 0.2898, 0, 0.6419], ["Pd", "4b", 0.4364, 0.263, 0.7154], ["Cu", "2a", 0.7796, 0, 0.1362], ["Cu", "2a", 0.8119, 0, 0.6563]], "relaxed_in": "r²SCAN", "starting_structure": "a calculated one from the Alexandria database"}, "ground_state": {"method": "r²SCAN", "program": "dft", "energy_above_hull_meV_per_atom": 59, "magnetic_order": "none"}, "notes_on_the_results": {"notes": ["The plasma frequency is 2.23 eV at 7° from a, 1.80 at 7° from the normal to the ab plane and 1.49 along b, with a root mean square of 1.87. On their own k-mesh, these sums have 0.51 states per eV and atom at the Fermi level.", "The resistivity times λ is 34.6 × 10⁻¹⁶ Ω m² at 7° from the normal to the bc plane, 52.1 at 7° from c and 61.4 along b, with a harmonic mean of 46.6."]}, "run_times": {"this_property": ["r²SCAN single point with band energies, 5 runs (14 atoms, 105 k-points): from 20 s (bands at 46 k-points) to 2.2 min (bands at 320 k-points) on 16 vCPUs, summing to 6.1 min.", "BoltzTraP2, band interpolation and Boltzmann transport, 3 runs (14 atoms, 8 bands): from 2 s (46 irreducible k-points) to 3 s (320 irreducible k-points) on 4 vCPUs (AMD EPYC), summing to 7 s.", "Together these used 98 vCPU-minutes."]}}